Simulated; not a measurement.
{"formula": "Na4Zr2Ge3O12", "space_group": "R-3c", "property": "refractive index and optical absorption", "method": {"name": "r²SCAN by independent particles, moved to HSE06's gap, without excitons, local fields, phonons or spin–orbit coupling", "program": "dft", "known_error": "In our tests on 54 crystals with direct gaps over 1.2 eV, it missed the refractive index measured below the gap by 3% on average, while Abbe numbers were about a quarter too high, and absorption near the edge was often only half the measured."}, "notes": ["The remaining notes are on the crystal's structure and ground state.", "The gap in r²SCAN is typically 20 to 30% too narrow, by our tests."], "values": {"refractive_index_at_long_wavelengths": 1.72, "electronic_permittivity": 2.97, "refractive_index_at_589_nm": 1.75, "refractive_index_at_589_nm_by_polarisation": {"across c": 1.76, "along c": 1.73}, "birefringence_at_long_wavelengths": 0.027, "birefringence_at_589_nm": 0.03, "abbe_number": 43, "onset_of_direct_absorption_at_1_per_μm_eV": 6.17, "onset_above_band_gap_eV": 0.58, "onset_of_direct_absorption_at_10_per_μm_eV": 6.65, "direct_absorption_at_589_nm_per_μm": 0, "efficiency_of_an_ideal_solar_cell_0.5_μm_thick_by_direct_absorption_percent": 0.0}, "structure": {"cell": {"a": 9.502, "c": 22.302}, "sites": [["Na", "6b", 0, 0, 0], ["Na", "18e", 0.3794, 0, 0.25], ["Zr", "12c", 0, 0, 0.1438], ["Ge", "18e", 0.7044, 0, 0.25], ["O", "36f", 0.0141, 0.1962, 0.6864], ["O", "36f", 0.0182, 0.1784, 0.4192]], "relaxed_in": "r²SCAN", "starting_structure": "a calculated one from the Materials Project"}, "ground_state": {"method": "r²SCAN", "program": "dft", "energy_above_hull_meV_per_atom": 14, "magnetic_order": "none"}, "notes_on_the_results": {"notes": ["Every transition is moved up by 1.08 eV, which makes the least direct gap 5.59 eV, as in HSE06. That is also its band gap.", "The transition across r²SCAN's least direct gap, at Γ, is forbidden or nearly so: its Kane energy 2|p|²/m is under 0.01 eV. The first transition at that point whose mean Kane energy is 1 eV or more lies 0.58 eV higher.", "Direct absorption that is under 1 per μm, but can still matter in a thick piece, begins at the least direct gap of 5.59 eV.", "Up to 13 eV, the mean ε₂, smoothed by 0.1 eV, has peaks of 5.1 at 7.6 eV and 3.1 at 11.1 eV.", "The onsets share the error of HSE06's gap. In our tests on crystals other than halides to which it gave 4 to 6 eV, HSE06 missed 14 measured band gaps by 0.4 eV on average, nearly always too narrow, and 28 edges of absorption by as much, either way.", "The remaining notes are on the crystal's structure and ground state.", "The crystal's relaxation began in space group R-3 with 42 atoms in the primitive cell, and ended within 0.03 Å of the higher symmetry of space group R-3c."]}, "run_times": {"this_property": ["HSE06 single point (42 atoms, 2×2×2 k-mesh): 18 s on 16 vCPUs (AMD EPYC).", "r²SCAN single point with independent-particle optics (42 atoms, 3×3×3 k-mesh, 319 bands, k·p interpolation between the k-points): 2.6 min on 4 vCPUs (AMD EPYC).", "r²SCAN single point with independent-particle optics (42 atoms, 3×3×3 k-mesh, 1 k-point for the optics, 99 empty bands): 22 s on 16 vCPUs (AMD EPYC).", "Together these used 21 vCPU-minutes."]}}